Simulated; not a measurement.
{"formula": "Sc3PtAl3Si2", "space_group": "P-62m", "property": "relaxed structure and formation energy", "method": {"name": "r²SCAN", "program": "dft", "known_error": "On alloys and other crystals with few anions or none in our tests, it missed measured formation enthalpies by 0.05 eV per atom and volumes by 1.5% on average. Its competing phases and elements may have used one too. Put on one zero, their energies agreed within 0.13 meV per atom in nine of ten, but about one magnetic run in fifty ended in another state."}, "notes": ["A learned potential took the relaxation's first steps, and DFT finished it. No distortion of lower symmetry was looked for, except any that an order of spins or orbitals brings, so the crystal may be unstable against one.", "The values with spin–orbit coupling rest on a further run, with no atom moved. All the others leave it out.", "The hull is built from a list of measured and predicted phases of these elements, in the same method. Most of those were relaxed by a learned potential and then loosely by DFT, which in a few left the potential's cell as it was.", "In our tests the cohesive energies of 22 transition metals missed by 0.4 eV per atom on average, and a compound carries its elements' errors in proportion.", "The states at the Fermi level are averaged over about 0.1 eV.", "Our list of phases has no other structure of this formula, so none was compared."], "structure": {"cell": {"a": 6.62, "c": 4.053}, "sites": [["Sc", "3f", 0.4195, 0, 0], ["Pt", "1a", 0, 0, 0], ["Al", "3g", 0.7575, 0, 0.5], ["Si", "2d", "1/3", "2/3", 0.5]], "relaxed_in": "r²SCAN", "before_relaxation": {"source": "a calculated one from the Open Quantum Materials Database", "space_group": "P-62m", "cell": {"a": 6.641, "c": 4.062}, "sites": [["Sc", "3f", 0.4204, 0, 0], ["Pt", "1a", 0, 0, 0], ["Al", "3g", 0.7563, 0, 0.5], ["Si", "2d", "1/3", "2/3", 0.5]]}}, "values": {"formation_energy_eV_per_atom": -0.93, "energy_above_hull_meV_per_atom": 0, "cohesive_energy_eV_per_atom": 5.14, "band_gap_eV": 0.0, "states_at_fermi_level_per_eV_per_atom": 0.41, "unenhanced_sommerfeld_coefficient_mJ_per_K2_per_mol_of_atoms": 0.96, "density_g_per_cm3": 5.04, "volume_Å3_per_atom": 17.09, "magnetic_order": "none", "formation_energy_with_spin_orbit_eV_per_atom": -0.928, "band_gap_with_spin_orbit_eV": 0.0, "states_at_fermi_level_with_spin_orbit_per_eV_per_atom": 0.41, "dimensions_of_bonding": 3, "is_polar": false, "nearest_neighbours_Å": {"Al–Si": 2.56, "Pt–Al": 2.59, "Sc–Pt": 2.78}, "neighbours": {"Sc": "1 Pt at 2.78 Å, 4 Si at 2.84 Å, 6 Al (2 at 3.02 and 4 at 3.15 Å) and 4 Sc at 3.44 Å", "Pt": "6 Al at 2.59 Å and 3 Sc at 2.78 Å", "Al": "2 Si at 2.56 Å, 2 Pt at 2.59 Å, 2 Al at 2.78 Å and 6 Sc (2 at 3.02 and 4 at 3.15 Å)", "Si": "3 Al at 2.56 Å and 6 Sc at 2.84 Å"}, "shortest_distances_of_other_pairs_Å": {"Si–Si": 3.82}, "lowest_mixture_of_other_formulas": [{"formula": "ScSi", "space_group": "Cmcm", "share_of_atoms": 0.444, "formation_energy_eV_per_atom": -0.87, "structure_is_from": "the Materials Project"}, {"formula": "Sc4Pt9Al24", "space_group": "P-1", "share_of_atoms": 0.257, "formation_energy_eV_per_atom": -0.949, "structure_is_by_analogy": true}, {"formula": "ScPtAl2", "space_group": "Cmcm", "share_of_atoms": 0.194, "formation_energy_eV_per_atom": -1.048, "structure_is_by_analogy": true}, {"formula": "ScAl2", "space_group": "Fd-3m", "share_of_atoms": 0.104, "formation_energy_eV_per_atom": -0.53, "structure_is_from": "the Materials Project"}], "energy_above_that_mixture_meV_per_atom": -41}, "notes_on_the_results": {"notes": ["The formation energy is relative to hcp Sc (ferromagnetic in r²SCAN, unlike the real metal; the moments lower it by about 40 meV per atom), fcc Pt, fcc Al and diamond Si.", "The relaxed crystal is itself among the listed phases, one from OQMD.", "No lower state came from starting with parallel or opposed spins."]}, "run_times": {"relaxation_and_ground_state": ["The learned potential PET-MAD, first guess at the structure, which DFT may not use (9 atoms): 11 s on 4 vCPUs (Intel Xeon).", "r²SCAN single point, 11 runs: from 8 s (9 atoms, 243 k-points, light settings) to 27 s (9 atoms, 243 k-points, spin-polarised, light settings) on 4 vCPUs (AMD EPYC), summing to 2.9 min.", "r²SCAN single point, 3 runs (18 atoms, spin-polarised, light settings): from 22 s (162 k-points) to 26 s (180 k-points) on 16 vCPUs (AMD EPYC), summing to 73 s.", "r²SCAN relaxation (9 atoms, 324 k-points, 5 steps): 20 s on 4 vCPUs (AMD EPYC).", "r²SCAN single point with band energies (9 atoms, 360 k-points, bands at 134 k-points): 26 s on 4 vCPUs (AMD EPYC).", "r²SCAN single point with density of states (9 atoms, 175 k-points, 1,400-point k-mesh for the density of states): 16 s on 4 vCPUs (AMD EPYC).", "r²SCAN+SOC single point with density of states (9 atoms, 175 k-points, 1,400-point k-mesh for the density of states): 37 s on 16 vCPUs (AMD EPYC).", "Together these used 46 vCPU-minutes."]}}